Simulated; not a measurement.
{"formula": "PuGa2", "space_group": "P6/mmm", "property": "Bader charges", "method": {"name": "r²SCAN, with Bader's analysis of the density", "program": "our DFT code", "known_error": "In our tests on over 100 crystals, our DFT code's and VASP's mean charges of an element differed by 0.01 e in the median, and by about 0.3 e at most, in perchlorates, where our DFT code's match a calculation with all the electrons."}, "notes": ["A Bader charge is not an oxidation state: in a salt it's usually smaller, and in an alloy it also counts how the atoms share the space.", "Our own script averages the atoms' charges, and gives any maximum of the density on a bond between two like atoms of a non-metal or metalloid to those atoms.", "Electrons between the atoms, as in an electride, count as an atom's unless the density has a maximum there.", "The values leave out spin–orbit coupling.", "The remaining notes are on the crystal's structure and ground state.", "A real form can lie above another if it is made at high pressure or temperature. DFT can also misrank two forms, as r²SCAN puts rutile above anatase, and hcp Co above bcc.", "A partly filled 5f shell has several states in r²SCAN, and a calculation can end in one that is up to 0.1 eV per atom above the lowest, with another gap and another ranking of the magnetic orders. In our tests, r²SCAN's volumes for metals with moments on plutonium ran from 6% too small to 10% too large.", "The ground state's moments on plutonium are the spins alone, without the orbital moments that spin–orbit coupling brings. The real moments on plutonium, and their order, may be quite different, and in many such metals they vanish.", "DFT can miss strong correlation in the 5f bands of plutonium, so the real states at the Fermi level may be quite different.", "r²SCAN can give a metal moments that are too large, or that the real one lacks, and can choose the wrong order."], "caution": "The crystal's structure or ground state is in some doubt; see the notes after the results.", "structure": {"cell": {"a": 4.215, "c": 4.282}, "sites": [["Pu", "1a", 0, 0, 0], ["Ga", "2d", "1/3", "2/3", 0.5]], "relaxed_in": "r²SCAN", "starting_structure": "a measured one from the Crystallography Open Database"}, "values": {"mean_charges_e": {"Pu": 1.33, "Ga": -0.67}, "mean_basin_volumes_Å3": {"Pu": 23.4, "Ga": 21.2}}, "ground_state": {"method": "r²SCAN", "program": "our DFT code", "energy_above_hull_meV_per_atom": 6, "magnetic_order": "ferromagnetic", "kind_of_order_is_decided_in_this_method": false}, "notes_on_the_results": {"notes": ["The remaining notes are on the crystal's structure and ground state.", "Started from a learned potential's guess instead, DFT relaxes the crystal into another form, with space group P6/mmm and 20.30 Å³ per atom, which is 6 meV per atom lower.", "The crystal lies 6 meV per atom above another structure of this formula, one from the Materials Project in space group P6/mmm too, with much the same sites but 8% smaller in volume.", "The magnetic order is undecided, since the states that were compared may fill their orbitals differently."]}, "run_times": {"this_property": ["Our DFT code, r²SCAN single point with Bader charges (3 atoms, 16×16×16 k-mesh, spin-polarised): 52 s on 4 vCPUs (AMD EPYC)."]}}